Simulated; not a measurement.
{"formula": "La2Zn2In", "space_group": "Cmmm", "property": "magnetic moments under pressure", "method": {"name": "r²SCAN, from cells of slightly less and more volume with the shape and atoms relaxed, at 0 K", "program": "dft", "known_error": "In our tests of r²SCAN on three strongly magnetic metals, the net moment's fall with pressure was within 12% of the measured one in two of them, but three times too small in YFe₂, and in 29 crystals whose d ln m/d ln V was 1 or more, another meta-GGA found no magnetic order in half, and typically differed by a factor of two in the rest."}, "caution": "The crystal's structure or ground state is in some doubt; see the notes after the results.", "values": {"log_moment_slope_with_log_volume": 4.5, "hydrostatic_bulk_modulus_GPa": 49.9}, "structure": {"cell": {"a": 4.593, "b": 14.288, "c": 3.946}, "sites": [["La", "4i", 0, 0.1225, 0], ["Zn", "4j", 0, 0.2966, 0.5], ["In", "2c", 0.5, 0, 0.5]], "relaxed_in": "r²SCAN", "starting_structure": "a calculated one from the Alexandria database"}, "ground_state": {"method": "r²SCAN", "program": "dft", "energy_above_hull_meV_per_atom": 22, "magnetic_order": "ferromagnetic", "kind_of_order_is_decided_in_this_method": false}, "notes_on_the_results": {"notes": ["With 2% less and more volume (steps of 0.02 in ln V), and the shape and atoms relaxed, in the same magnetic order, the pressure changes by +1.03 and −0.96 GPa, which is a bulk modulus of 49.9 GPa. Each 1% of volume changes a by 0.09%, b by 0.45% and c by 0.46%.", "The integral of the spin density's size, which is 0.14 μB per atom, changes by −9.19% when squeezed and by +8.81% when stretched, so d ln m/d ln V is 4.50. The net moment changes by −0.063 and +0.058 μB per formula unit.", "The remaining notes are on the crystal's structure and ground state.", "The magnetic order is undecided, since the lowest states are too close to rank with confidence. DFT often gives a metal weak moments that the real one lacks, so this one's may not be real."]}, "run_times": {"this_property": ["r²SCAN relaxation in a fixed cell, 8 runs (5 atoms, 672 k-points, spin-polarised): from 15 s (1 step) to 37 s (3 steps) on 16 vCPUs (AMD EPYC), summing to 3.7 min."]}}